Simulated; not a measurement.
{"formula": "FeTaNb2Se10", "space_group": "Pm", "property": "orbital make-up of the electronic states", "method": {"name": "r²SCAN+rVV10, with Löwdin's projections of the states", "program": "our DFT code", "known_error": "In our tests on 61 crystals, our DFT code and VASP agreed within 0.05 eV on a centre and 1 point on a share nine times in ten, but another choice of orbitals often changes a share by 10 to 60% of itself, and typically moves a centre by 0.1 eV, or by 0.3 for an early metal's d and 0.7 for a metal's p."}, "notes": ["Our DFT code projects the states on free atoms' orbitals, made orthogonal by Löwdin's method, and our own script averages over energy, so counts and shares are approximate.", "A shell's centre is the mean energy of the middle 80% of its filled states, over all its element's atoms, and its marks are the means around their 10% and 90% points. Its count includes its share of the bonds, so a formally empty shell has one too.", "Energies are from the Fermi level, and states are counted down to −12 eV, or −17 for Ta 5d, Nb 4d and Se 4p. A shell may have gaps between its marks, so its centre is a mean and needn't be a level. Weight in a distant band can pull a mark far out, and the centre too.", "Densities of states are of both spins, and are converged to about 5%, except beside narrow peaks and in dips. Those at the Fermi level are averaged over about 0.1 eV, so beside a steep edge they take in its tail.", "The rest of the states lies in shells that aren't named, such as most elements' outer s, or in no orbital, as between the atoms. Most metals' empty p shells aren't projected on, so their neighbours' counts and shares take in part of that weight.", "These states are calculated without spin–orbit coupling, which would split Se 4p and Ta 5d.", "The remaining notes are on the crystal's structure and ground state.", "Without a U, r²SCAN+rVV10 can turn an insulating sulfide or selenide with moments into a metal, as r²SCAN did GaV₄S₈ in our tests, though most such metals had no gap in HSE06 either.", "r²SCAN+rVV10 can give a metal moments that are too large, or that the real one lacks, and can choose the wrong order."], "caution": "The crystal's structure or ground state is in some doubt; see the notes after the results.", "values": {"filled_shells": {"Fe 3d": {"electrons_per_atom": 6.5, "centre_eV": -2.77, "lower_mark_eV": -4.6, "upper_mark_eV": -0.6}, "Ta 5d": {"electrons_per_atom": 3.9, "centre_eV": null, "lower_mark_eV": null, "upper_mark_eV": -0.8}, "Nb 4d": {"electrons_per_atom": 4.0, "centre_eV": null, "lower_mark_eV": null, "upper_mark_eV": -1.0}, "Se 4p": {"electrons_per_atom": 4.3, "centre_eV": -3.66, "lower_mark_eV": -6.0, "upper_mark_eV": -1.4}}, "states_at_the_fermi_level_per_eV_per_atom": 0.29, "mean_states_per_eV_per_atom_in_ranges_from_the_fermi_level": {"−1.5 to 0 eV": 0.39, "−0.3 to 0 eV": 0.3, "0 to 0.3 eV": 0.24, "0 to 1.5 eV": 0.44}, "shares_at_the_fermi_level_percent": {"Se 4p": 47, "Nb 4d": 27, "Fe 3d": 16, "Ta 5d": 6, "the rest": 4}, "states_at_the_fermi_level_per_eV_per_atom_of_its_element": {"Fe 3d": 0.64, "Ta 5d": 0.26, "Nb 4d": 0.55, "Se 4p": 0.19}}, "structure": {"cell": {"a": 9.218, "b": 3.503, "c": 10.546, "beta": 114.74}, "sites": [["Fe", "1a", 0, 0, 0], ["Ta", "1b", 0.0906, 0.5, 0.8245], ["Nb", "1a", 0.2738, 0, 0.5553], ["Nb", "1b", 0.8328, 0.5, 0.279], ["Se", "1a", 0.048, 0, 0.2859], ["Se", "1a", 0.3046, 0, 0.8248], ["Se", "1a", 0.6013, 0, 0.1503], ["Se", "1a", 0.7081, 0, 0.3962], ["Se", "1a", 0.8706, 0, 0.7367], ["Se", "1b", 0.0586, 0.5, 0.5509], ["Se", "1b", 0.2084, 0.5, 0.0813], ["Se", "1b", 0.3902, 0.5, 0.4326], ["Se", "1b", 0.5096, 0.5, 0.6772], ["Se", "1b", 0.8074, 0.5, 1.0088]], "relaxed_in": "r²SCAN+rVV10", "starting_structure": "a calculated one from the Materials Project"}, "ground_state": {"method": "r²SCAN+rVV10", "program": "our DFT code", "energy_above_hull_meV_per_atom": 15, "magnetic_order": "ferromagnetic", "kind_of_order_is_decided_in_this_method": false}, "notes_on_the_results": {"notes": ["Part of Ta 5d lies far down, among the s bands, which pull its lower mark down to −9.2 eV, and can pull its centre too, which comes out at −3.41 eV, so neither is given as a value.", "Part of Nb 4d lies far down, among the s bands, which pull its lower mark down to −9.5 eV, and can pull its centre too, which comes out at −3.52 eV, so neither is given as a value.", "Within 1.5 eV of the Fermi level the density of states, per eV and atom and averaged over about 0.1 eV, is highest (0.86) at +1.15 eV. Within 1.5 eV of the Fermi level it is lowest (0.19) at +0.40 eV.", "The remaining notes are on the crystal's structure and ground state.", "The magnetic order is undecided, since the lowest states are too close to rank with confidence."]}, "run_times": {"this_property": ["Our DFT code, r²SCAN+rVV10 single point with density of states (14 atoms, 200 k-points, 1,064-point k-mesh for the density of states, spin-polarised): 6.8 min on 16 vCPUs (AMD EPYC)."]}}